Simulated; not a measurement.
{"series": "The ions of Ti(NMe2)₂₋ₙ(OH)ₙ, in the gas", "what_changes": "the number of NMe2 ligands that OH replaces, n", "about": "These values are gathered from the members' own records, and the series may have further members that aren't given here. A pair of members is compared in the methods that have both. The methods disagree on it if two put it in opposite orders, each by more than any stated margin, and it's otherwise too close to tell if one is within that margin. Signs are counted likewise. A percentage is null where the mean size is within the margin. Agreement between methods doesn't show that they're right.", "quantities": [{"quantity": "the vertical ionisation energy, in eV", "methods_and_checks": ["Single points in PySCF, in a triple-zeta basis with diffuse functions (quadruple zeta for CCSD(T)), on ωB97X-D3(BJ) structures, with a shared spin–orbit shift and, unless the value is vertical, zero-point energy. A member may never have been made. The check that follows covers only the members that are marked as within it. On 24 measured vertical ionisation energies of transition metals' compounds (d⁰ and d¹⁰ halides and oxides, metallocenes and two carbonyls), ωB97M-V is off by a mean of 0.22 eV (2.3%), which passes the limit of 5% that was set beforehand, as do its trends."], "members": [{"member": "Ti(NMe2)2", "ωB97M-V": 5.8, "PBE0-D3(BJ)": 5.82, "r²SCAN-D4": 5.83, "B2GP-PLYP-D3(BJ)": 5.73, "CCSD(T)": 5.82}, {"member": "Ti(NMe2)(OH)", "ωB97M-V": 6.27, "PBE0-D3(BJ)": 6.3, "r²SCAN-D4": 6.31, "B2GP-PLYP-D3(BJ)": 6.24, "CCSD(T)": 6.3}], "agreement": {"margin": 0.05, "all methods": {"on_each_member's_sign": {"agree": 2, "disagree": 0}, "on_each_pair's_order": {"agree": 1, "disagree": 0}}, "PBE0-D3(BJ) against ωB97M-V": {"on_each_member's_sign": {"agree": 2, "disagree": 0}, "on_each_pair's_order": {"agree": 1, "disagree": 0}, "mean_difference": 0.025, "mean_absolute_difference_as_percent_of_the_mean_size": 0.4, "mean_absolute_difference_in_changes_between_members_as_percent_of_their_mean_size": 2.1}, "r²SCAN-D4 against ωB97M-V": {"on_each_member's_sign": {"agree": 2, "disagree": 0}, "on_each_pair's_order": {"agree": 1, "disagree": 0}, "mean_difference": 0.035, "mean_absolute_difference_as_percent_of_the_mean_size": 0.6, "mean_absolute_difference_in_changes_between_members_as_percent_of_their_mean_size": 2.1}, "B2GP-PLYP-D3(BJ) against ωB97M-V": {"on_each_member's_sign": {"agree": 2, "disagree": 0}, "on_each_pair's_order": {"agree": 1, "disagree": 0}, "mean_difference": -0.05, "mean_absolute_difference_as_percent_of_the_mean_size": 0.8, "mean_absolute_difference_in_changes_between_members_as_percent_of_their_mean_size": 8.5}, "CCSD(T) against ωB97M-V": {"on_each_member's_sign": {"agree": 2, "disagree": 0}, "on_each_pair's_order": {"agree": 1, "disagree": 0}, "mean_difference": 0.025, "mean_absolute_difference_as_percent_of_the_mean_size": 0.4, "mean_absolute_difference_in_changes_between_members_as_percent_of_their_mean_size": 2.1}}}, {"quantity": "the adiabatic ionisation energy, in eV", "methods_and_checks": ["Single points in PySCF, in a triple-zeta basis with diffuse functions (quadruple zeta for CCSD(T)), on ωB97X-D3(BJ) structures, with a shared spin–orbit shift and, unless the value is vertical, zero-point energy. A member may never have been made. Each ion has the lowest form that any start reached. Other isomers weren't searched for, and may lie lower. The check that follows covers only the members that are marked as within it. On 23 measured adiabatic ionisation energies of transition metals' compounds (small oxides, carbonyls, Cp compounds and three monofluorides), ωB97M-V is off by a mean of 0.22 eV (2.9%), which passes the limit of 5% that was set beforehand, as do its trends."], "members": [{"member": "Ti(NMe2)2", "ωB97M-V": 5.7, "PBE0-D3(BJ)": 5.73, "r²SCAN-D4": 5.77, "B2GP-PLYP-D3(BJ)": 5.66, "CCSD(T)": 5.75}, {"member": "Ti(NMe2)(OH)", "ωB97M-V": 6.12, "PBE0-D3(BJ)": 6.14, "r²SCAN-D4": 6.14, "B2GP-PLYP-D3(BJ)": 6.09, "CCSD(T)": 6.14}], "agreement": {"margin": 0.05, "all methods": {"on_each_member's_sign": {"agree": 2, "disagree": 0}, "on_each_pair's_order": {"agree": 1, "disagree": 0}}, "PBE0-D3(BJ) against ωB97M-V": {"on_each_member's_sign": {"agree": 2, "disagree": 0}, "on_each_pair's_order": {"agree": 1, "disagree": 0}, "mean_difference": 0.025, "mean_absolute_difference_as_percent_of_the_mean_size": 0.4, "mean_absolute_difference_in_changes_between_members_as_percent_of_their_mean_size": 2.4}, "r²SCAN-D4 against ωB97M-V": {"on_each_member's_sign": {"agree": 2, "disagree": 0}, "on_each_pair's_order": {"agree": 1, "disagree": 0}, "mean_difference": 0.045, "mean_absolute_difference_as_percent_of_the_mean_size": 0.8, "mean_absolute_difference_in_changes_between_members_as_percent_of_their_mean_size": 11.9}, "B2GP-PLYP-D3(BJ) against ωB97M-V": {"on_each_member's_sign": {"agree": 2, "disagree": 0}, "on_each_pair's_order": {"agree": 1, "disagree": 0}, "mean_difference": -0.035, "mean_absolute_difference_as_percent_of_the_mean_size": 0.6, "mean_absolute_difference_in_changes_between_members_as_percent_of_their_mean_size": 2.4}, "CCSD(T) against ωB97M-V": {"on_each_member's_sign": {"agree": 2, "disagree": 0}, "on_each_pair's_order": {"agree": 1, "disagree": 0}, "mean_difference": 0.035, "mean_absolute_difference_as_percent_of_the_mean_size": 0.6, "mean_absolute_difference_in_changes_between_members_as_percent_of_their_mean_size": 7.1}}}, {"quantity": "the adiabatic electron affinity, in eV", "methods_and_checks": ["Single points in PySCF, in a triple-zeta basis with diffuse functions (quadruple zeta for CCSD(T)), on ωB97X-D3(BJ) structures, with a shared spin–orbit shift and, unless the value is vertical, zero-point energy. A member may never have been made. Each ion has the lowest form that any start reached. Other isomers weren't searched for, and may lie lower. The check that follows covers only the members that are marked as within it. On 36 measured adiabatic electron affinities of transition metals' compounds (mostly oxides and carbonyls, with only two halides), ωB97M-V is off by a mean of 0.20 eV (9.8%), which passes the limit of 12% that was set beforehand, as do its trends."], "members": [{"member": "Ti(NMe2)2", "note": "In the reference determinant of CCSD(T), Ti(NMe2)2⁻ is a mixture of spins (⟨S²⟩ is 1.24, against 0.75 for a pure doublet), which makes CCSD(T) and B2GP-PLYP-D3(BJ) less sure.", "ωB97M-V": 0.4, "PBE0-D3(BJ)": 0.25, "r²SCAN-D4": 0.19, "B2GP-PLYP-D3(BJ)": 0.18, "CCSD(T)": 0.44}, {"member": "Ti(NMe2)(OH)", "note": "In the reference determinant of CCSD(T), Ti(NMe2)(OH)⁻ is a mixture of spins (⟨S²⟩ is 1.08, against 0.75 for a pure doublet), which makes CCSD(T) and B2GP-PLYP-D3(BJ) less sure.", "ωB97M-V": 0.43, "PBE0-D3(BJ)": 0.28, "r²SCAN-D4": 0.23, "B2GP-PLYP-D3(BJ)": 0.24, "CCSD(T)": 0.48}], "agreement": {"margin": 0.05, "all methods": {"on_each_member's_sign": {"agree": 2, "disagree": 0}, "on_each_pair's_order": {"agree": 0, "disagree": 0, "too_close_to_tell": 1}}, "PBE0-D3(BJ) against ωB97M-V": {"on_each_member's_sign": {"agree": 2, "disagree": 0}, "on_each_pair's_order": {"agree": 0, "disagree": 0, "too_close_to_tell": 1}, "mean_difference": -0.15, "mean_absolute_difference_as_percent_of_the_mean_size": 36.1, "mean_absolute_difference_in_changes_between_members_as_percent_of_their_mean_size": null}, "r²SCAN-D4 against ωB97M-V": {"on_each_member's_sign": {"agree": 2, "disagree": 0}, "on_each_pair's_order": {"agree": 0, "disagree": 0, "too_close_to_tell": 1}, "mean_difference": -0.205, "mean_absolute_difference_as_percent_of_the_mean_size": 49.4, "mean_absolute_difference_in_changes_between_members_as_percent_of_their_mean_size": null}, "B2GP-PLYP-D3(BJ) against ωB97M-V": {"on_each_member's_sign": {"agree": 2, "disagree": 0}, "on_each_pair's_order": {"agree": 0, "disagree": 0, "too_close_to_tell": 1}, "mean_difference": -0.205, "mean_absolute_difference_as_percent_of_the_mean_size": 49.4, "mean_absolute_difference_in_changes_between_members_as_percent_of_their_mean_size": null}, "CCSD(T) against ωB97M-V": {"on_each_member's_sign": {"agree": 2, "disagree": 0}, "on_each_pair's_order": {"agree": 0, "disagree": 0, "too_close_to_tell": 1}, "mean_difference": 0.045, "mean_absolute_difference_as_percent_of_the_mean_size": 10.8, "mean_absolute_difference_in_changes_between_members_as_percent_of_their_mean_size": null}}}, {"quantity": "the peak of the total cross section for ionisation by electrons, in Å²", "methods_and_checks": ["The binary-encounter-Bethe (BEB) model, on PySCF's Hartree–Fock orbitals with its threshold moved to DFT's ionisation energy, or on G₀W₀'s levels from ωB97X-D3(BJ). Both have core potentials beyond Ne. On 1 measured peak cross section of a transition metal's compound, BEB on Hartree–Fock's levels is off by 0.30 Å² (2.0%), but that is too few to judge."], "members": [{"member": "Ti(NMe2)2", "BEB on Hartree–Fock's levels": 19.9, "BEB on G₀W₀'s levels": 23.0}, {"member": "Ti(NMe2)(OH)", "BEB on Hartree–Fock's levels": 13.5, "BEB on G₀W₀'s levels": 15.6}], "agreement": {"BEB on G₀W₀'s levels against BEB on Hartree–Fock's levels": {"on_each_member's_sign": {"agree": 2, "disagree": 0}, "on_each_pair's_order": {"agree": 1, "disagree": 0}, "mean_difference": 2.6, "mean_absolute_difference_as_percent_of_the_mean_size": 15.6, "mean_absolute_difference_in_changes_between_members_as_percent_of_their_mean_size": 15.6}}}, {"quantity": "the mean static electronic polarisability, in Å³", "methods_and_checks": ["ωB97M-V without its VV10 term, in PySCF, with all electrons in x2c-TZVPPall and diffuse functions. The polarisability is the electronic part alone, from the dipole in small static fields. The check that follows covers only the members that are marked as within it. On 16 measured polarisabilities (of hydrides, halides, three metallocenes and OsO4), ωB97M-V is off by a mean of 0.31 Å³ (3.6%), which passes the limit of 6% that was set beforehand, as do its trends."], "members": [{"member": "Ti(NMe2)2", "ωB97M-V": 20.0}, {"member": "Ti(NMe2)(OH)", "ωB97M-V": 14.1}]}]}